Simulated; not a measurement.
{"formula": "W2(PO4)3", "space_group": "R-3", "property": "magnetic ground state among collinear orders", "method": {"name": "r²SCAN+U (U = 3 eV on W)", "program": "dft", "known_error": "On oxides and halides with a U in our tests, it told rightly whether a magnet has a net moment or is an antiferromagnet in 158 of 184, missed measured ordered moments by 0.3 μB on average, and gave an order to 10 of 11 that really have none. Its competing phases and elements may have used one too. Put on one zero, their energies agreed within 0.13 meV per atom in nine of ten, but about one magnetic run in fifty ended in another state."}, "notes": ["The moments are spins alone, and a site's is that within a sphere whose radius is about 0.4 of its atom's shortest bond. That holds only a third to three quarters of a 4d or 5d ion's spin.", "A label such as W1 counts that element's sites, in the structure's order.", "The values with spin–orbit coupling rest on a further run, with no atom moved and the spins started along c. All the others leave it out.", "The gap in r²SCAN+U may be too narrow, but a U on Mo or W can also open a gap in a crystal that is really a metal.", "The magnetic orders were compared without spin–orbit coupling, which is strong on W, and can change which is lowest."], "caution": "Some of these results are doubtful; see the notes after them.", "values": {"magnetic_order": "antiferromagnetic", "kind_of_order_is_decided_in_this_method": true, "net_moment_μB_per_formula_unit": 0.0, "site_moments_μB": {"W1": [0.47, -0.47], "W2": [0.97, -0.97]}, "with_spin_orbit": {"sizes_of_spin_moments_μB": {"W": {"from": 0.43, "to": 0.94}}}, "without_it_on_the_same_k_points": {"sizes_of_spin_moments_μB": {"W": {"from": 0.47, "to": 0.97}}}, "list_of_orders": [{"order": "spins opposed in none of the W1–W2 pairs at 4.74 Å, all of the W2–W2 pairs at 5.04 Å and none of the W1–W1 pairs at 5.07 Å", "energy_meV_per_magnetic_atom": -1.2}, {"order": "the ground state's order (spins opposed in none of the W1–W2 pairs at 4.74 Å, all of the W2–W2 pairs at 5.04 Å and all of the W1–W1 pairs at 5.07 Å)", "energy_meV_per_magnetic_atom": -0.8}, {"order": "spins opposed in none of the W1–W2 pairs at 4.74 Å, 2/3 of the W2–W2 pairs at 5.04 Å and 1/3 of the W1–W1 pairs at 5.07 Å", "energy_meV_per_magnetic_atom": -0.7}, {"order": "parallel spins", "energy_meV_per_magnetic_atom": 0}, {"order": "spins opposed in all of the W1–W2 pairs at 4.74 Å, all of the W2–W2 pairs at 5.04 Å and none of the W1–W1 pairs at 5.07 Å", "energy_meV_per_magnetic_atom": 3.9}]}, "structure": {"cell": {"a": 8.573, "c": 22.267}, "sites": [["W", "6c", 0, 0, 0.1421], ["W", "6c", 0, 0, 0.3549], ["P", "18f", 0.0019, 0.2835, 0.7504], ["O", "18f", -0.0028, 0.8131, 0.9082], ["O", "18f", 0.0085, 0.8137, 0.1901], ["O", "18f", 0.07, 0.2216, 0.4059], ["O", "18f", 0.0682, 0.212, 0.7]], "relaxed_in": "r²SCAN+U (U = 3 eV on W)", "starting_structure": "a calculated one from the Materials Project"}, "ground_state": {"method": "r²SCAN+U", "program": "dft", "energy_above_hull_meV_per_atom": 6}, "notes_on_the_results": {"notes": ["By their coarse meshes of k-points, the list's energies can be several meV off.", "Spins are parallel out to 4.74 Å, and opposed in all of the W2–W2 pairs at 5.04 Å and in all of the W1–W1 pairs at 5.07 Å. The spins form (101) layers 1.5 to 2.0 Å apart, two up and two down.", "No state is clearly lower than this one, of those found from 19 collinear starts. The list's distances and energies, per W, are from rougher runs with fewer k-points, on the structure relaxed from parallel spins. With the full k-points, and relaxed only where that promised a gain, this state lies 0.8 meV per W below parallel spins. Relaxing this order promised next to no gain, so its structure is the one to which the parallel start relaxed. The list leaves out further states, from −0.1 up.", "The electrons with a U may settle in several states, and this is the lowest that a search found in this cell. A run that starts from free atoms' orbitals, with high parallel spins, ends instead in a metal. That lies 19 meV per atom above the lowest state that a search of the orbitals finds, with both on a starting guess that a learned potential had relaxed and DFT hadn't."]}}